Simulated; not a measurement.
{"formula": "In2O3", "space_group": "Ia-3", "property": "relaxed structure and ground state", "method": {"name": "BLYP", "program": "dft", "in_general": "The crystal is relaxed with density functional theory in a plane-wave PAW code, using BLYP, a GGA functional, with spin. DFT starts from a learned potential's guess (PET-MAD or PET-OMat) where that lies near the starting structure, and from the starting structure too where the guess goes far. A few collinear magnetic orders are tried wherever a moment survives, and the relaxation keeps the starting symmetry unless such an order lowers it. All this is at 0 K, for perfectly ordered crystals, without zero-point energy, spin–orbit coupling, a Hubbard U or long-range dispersion forces."}, "structure": {"cell": {"a": 10.4}, "sites": [["In", "8a", 0, 0, 0], ["In", "24d", 0.283, 0, 0.25], ["O", "48e", 0.0956, 0.1392, 0.6327]], "relaxed_in": "BLYP", "starting_structure": "a measured one from the Crystallography Open Database", "before_relaxation": {"space_group": "Ia-3", "cell": {"a": 10.117}, "sites": [["In", "8a", 0, 0, 0], ["In", "24d", 0.2837, 0, 0.25], ["O", "48e", 0.0942, 0.1412, 0.6296]]}}, "values": {"volume_Å3_per_atom": 14.06, "density_g_per_cm3": 6.56, "formation_energy_eV_per_atom": -1.561, "band_gap_eV": 0.8, "least_direct_gap_eV": 0.8, "magnetic_order": "none"}, "measured": ["Measured at an unlisted temperature: a = 10.117 Å (Marezio, Acta Crystallographica, 1966; COD 2310009). The relaxed volume is 8.6% larger. In the measured cell, the relaxed fractional coordinates put every atom within 0.04 Å of its measured place."], "notes_on_the_results": {"notes": ["Relaxed In₂O₃: space group Ia-3, 40 atoms in the primitive cell, 14.06 Å³ per atom, 6.56 g/cm³", "Neighbours: In1 has 6 O at 2.23 Å [InO₆ octahedron, angles 81 to 99°]. In2 has 6 O (2 at 2.18, 2 at 2.27 and 2 at 2.28 Å). O has 4 In at 2.18 to 2.28 Å. The shortest In–In distance is 3.44 Å.", "Formation energy: −1.561 eV per atom, from tetragonal In (space group I4/mmm) and O₂ molecules.", "Magnetism: no moments survive from a start with parallel spins.", "Band gap (BLYP): 0.80 eV, direct, at Γ. The valence bands are as high at a point near k = (0.22, 0.11, 0), to within 0.01 eV. Here k is in the reciprocal axes of the conventional cell."]}, "run_times": {"this_calculation": ["The learned potential PET-MAD, first guess at the structure, which DFT may not use (40 atoms): 16 s on 4 vCPUs (Intel Xeon).", "BLYP single point, 2 runs (40 atoms): 10 s (4×4×4 k-mesh) and 25 s (3×3×3 k-mesh, spin-polarised) on 4 vCPUs (AMD EPYC).", "BLYP relaxation, 2 runs (40 atoms): 14 s (32 k-points, 2 steps) and 26 s (3×3×3 k-mesh, 6 steps) on 16 vCPUs.", "BLYP single point with band energies, 2 runs (40 atoms, 4×4×4 k-mesh): 9 s (bands at 16 k-points) and 10 s (bands at 22 k-points) on 16 vCPUs (AMD EPYC).", "Together these used 19 vCPU-minutes."]}}